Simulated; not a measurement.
{"formula": "C14H14ClNO5", "space_group": "P2_1", "property": "spin–orbit splittings at the band edges", "method": {"name": "r²SCAN with spin–orbit coupling", "program": "dft", "known_error": "In our tests on 11 semiconductors with no atom heavier than tellurium, r²SCAN's split-off energies were typically 5% under the measured ones (in Carrier and Wei, arXiv:cond-mat/0403409), while its gaps are usually too narrow, and its spin splittings have had only one test against measurement (Sakano et al., arXiv:1205.3005)."}, "notes": ["The bands, and so the gap, were made self-consistent with spin–orbit coupling, with no atom moved.", "Coordinates of k are in the reciprocal axes of the conventional cell.", "The remaining notes are on the crystal's structure and ground state.", "In a crystal of molecules, the gap in r²SCAN+rVV10 was typically 35 to 45% narrower than by G₀W₀ in our tests."], "values": {"r²SCAN_gap_without_the_coupling_eV": 2.11, "r²SCAN_gap_with_the_coupling_eV": 2.11, "valence_top_at": "near k = (0.5, 0, −0.08)", "conduction_bottom_at": "Γ", "valence_spin_splitting_meV": 0, "valence_spin_splitting_coefficient_α_eV_Å": "under 0.05", "conduction_spin_splitting_meV": 0, "conduction_spin_splitting_coefficient_α_eV_Å": "under 0.05"}, "structure": {"cell": {"a": 9.899, "b": 6.946, "c": 10.802, "beta": 115.74}, "sites": [["C", "2a", 0.0275, 0, 0.2162], ["C", "2a", 0.0204, 0.5779, 0.5908], ["C", "2a", 0.0456, 0.4901, 0.0588], ["C", "2a", 0.104, 0.976, 0.0353], ["C", "2a", 0.1231, 0.5067, 0.8769], ["C", "2a", 0.1407, 0.9827, 0.1745], ["C", "2a", 0.159, 0.5046, 0.0167], ["C", "2a", 0.1717, 0.6516, 0.6919], ["C", "2a", 0.2376, 0.5241, 0.821], ["C", "2a", 0.2797, 0.6731, 0.6266], ["C", "2a", 0.2785, 0.3286, 0.7799], ["C", "2a", 0.3262, 0.4782, 0.594], ["C", "2a", 0.3959, 0.3446, 0.7191], ["C", "2a", 0.4288, 0.1506, 0.6736], ["H", "2a", 0.1489, 0.7937, 0.7231], ["H", "2a", 0.1912, 0.9592, 0.0014], ["H", "2a", 0.1798, 0.2544, 0.7043], ["H", "2a", 0.2282, 0.76, 0.5336], ["H", "2a", 0.2569, 0.974, 0.2495], ["H", "2a", 0.229, 0.4052, 0.5152], ["H", "2a", 0.2748, 0.517, 0.0915], ["H", "2a", 0.3384, 0.5935, 0.8975], ["H", "2a", 0.3263, 0.0841, 0.5985], ["H", "2a", 0.3779, 0.752, 0.6989], ["H", "2a", 0.4088, 0.4951, 0.5527], ["H", "2a", 0.4819, 0.0532, 0.7606], ["H", "2a", 0.4744, 0.035, 0.1415], ["H", "2a", 0.5063, 0.1731, 0.6275], ["O", "2a", 0.0266, 0.081, 0.5327], ["O", "2a", 0.0719, 0.0064, 0.3569], ["O", "2a", 0.3156, 0.0218, 0.8743], ["O", "2a", 0.4144, 0.2591, 0.0144], ["O", "2a", 0.465, 0.9131, 0.1811], ["N", "2a", 0.3392, 0.1934, 0.8988], ["Cl", "2a", 0.0909, 0.495, 0.2335]], "relaxed_in": "r²SCAN+rVV10", "starting_structure": "a measured one from the Crystallography Open Database"}, "ground_state": {"method": "r²SCAN+rVV10", "program": "dft", "energy_above_hull_meV_per_atom": 318, "magnetic_order": "none"}, "notes_on_the_results": {"notes": ["Without the coupling, neither edge is a threefold level that lies clear of the other bands, so no split-off energy is given.", "Spins at the valence edge: the band's two branches lie within 1 meV of each other. Near the zone-boundary point k = (0.5, 0, 0) they have no splitting that is linear in k, or one with a coefficient under 0.05 eV Å.", "Spins at the conduction edge: the band's two branches lie within 1 meV of each other. Near Γ they have no splitting that is linear in k, or one with a coefficient under 0.05 eV Å."]}, "run_times": {"this_property": ["r²SCAN single point, 2 runs (70 atoms): 7 s (18 k-points) and 23 s (60 k-points) on 16 vCPUs (AMD EPYC).", "r²SCAN single point with band energies, 2 runs (70 atoms, 18 k-points): 18 s (bands at 22 k-points) and 28 s (bands at 57 k-points) on 16 vCPUs (AMD EPYC).", "r²SCAN+SOC single point with band energies (70 atoms, 18 k-points, with a search for the band edges over many further k-points): 3.1 min on 16 vCPUs (Intel Xeon).", "Together these used 70 vCPU-minutes."]}}